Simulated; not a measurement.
{"formula": "AgVO3·H2O", "space_group": "Pnma", "property": "point defect", "of": {"defect": "C on O's site", "site": ["O", "4c", 0.1243, 0.25, 0.9453]}, "method": {"name": "HSE06 supercell at one k-point, with the atoms held where r²SCAN+rVV10 left them after a search in PBEsol, and corrected for its size", "program": "VASP 6.6.1, with our DFT code for the band gap and the permittivities, and pydefect 0.10.1 for the correction"}, "notes": ["Only the nearest neighbours are listed, so longer bonds may be left out.", "In such a compound of V, HSE06's gap may be too wide as well as too narrow, and the levels' depths err with it.", "The remaining notes are on the crystal's structure and ground state.", "r²SCAN+rVV10 puts Cu's and Ag's filled d levels too high, so such a compound's gap is typically 0.8 to 1.5 eV too narrow, and can close."], "caution": "Some of these results are doubtful; see the notes after them.", "structure": {"cell": {"a": 6.565, "b": 3.69, "c": 15.382}, "sites": [["Ag", "4c", 0.0861, 0.25, 0.0941], ["V", "4c", 0.3804, 0.25, 0.9387], ["O", "4c", 0.0842, 0.25, 0.4685], ["O", "4c", 0.1243, 0.25, 0.9453], ["O", "4c", 0.1995, 0.25, 0.2282], ["O", "4c", 0.4513, 0.25, 0.8372], ["H", "8d", 0.1427, 0.0449, 0.2608]], "relaxed_in": "r²SCAN+rVV10", "starting_structure": "a measured one from the Crystallography Open Database"}, "values": {"host_band_gap_eV": 3.33, "stable_charges": [2, 1, -1, -2], "further_charges_may_be_stable": true, "transition_levels": [{"charges": "+2/+1", "above_valence_band_eV": 1.33, "below_conduction_band_eV": 2.0}, {"charges": "+1/-1", "above_valence_band_eV": 1.94, "below_conduction_band_eV": 1.39}, {"charges": "-1/-2", "above_valence_band_eV": 2.62, "below_conduction_band_eV": 0.72}]}, "ground_state": {"method": "r²SCAN+rVV10", "program": "our DFT code", "energy_above_hull_meV_per_atom": 57, "magnetic_order": "none"}, "notes_on_the_results": {"notes": ["Charges from +2 to −2 were calculated, in a supercell of 128 atoms whose images lie 9.9 Å apart. There, at one mean-value k-point, away from Γ, VASP relaxed 19 defect structures with PBEsol, and then, with r²SCAN+rVV10, the best at each charge that the defect held. A relaxation stops, often at its first step in the second functional, once it is predicted to gain under 4 meV more in the first or 8 meV in the second, and that gain is counted. One that runs out of steps may have up to 50 meV left. The size correction (after Kumagai and Oba) uses a static permittivity taken as 6.3 to 14.6 by axis. In our DFT code's perturbation theory with r²SCAN a polar vibration is too near zero in frequency to fix the permittivity, and that vibration is taken as real and very soft. Of two sites it is on the one that is lowest at a charge of −2, by 0.95 eV in PBEsol. Its other charges were started only there, and on another site its levels may differ. Of the four sites that O has, only three were calculated.", "VASP then ran HSE06 on five of the defect's structures and on the perfect cell, with the atoms held. Those are the states that were stable in r²SCAN or might become so, and the hybrid hasn't tested any other charge. The valence-band top is the perfect cell's highest level, moved by r²SCAN's step from its k-point to the true top, and the gap of 3.3 eV is HSE06's by our DFT code.", "As the Fermi level rises through the gap, the defect's charge goes from +2 to +1, then −1, then −2. (+2/+1) lies 1.33 eV above the valence-band top and 2.00 eV below the conduction-band bottom. (+1/−1) lies 1.94 eV above the valence-band top and 1.39 eV below the conduction-band bottom. It takes more than one electron at once, but there the charge 0 lies 0.08 eV higher, so near that a negative U isn't shown. (−1/−2) lies 2.62 eV above the valence-band top and 0.72 eV below the conduction-band bottom.", "Counting from the valence-band top, the study from r²SCAN+rVV10's energies, in the same gap, has (+2/+1) at 1.32 eV; (+1/0) at 1.59 eV; (0/−1) at 1.90 eV; (−1/−2) at 2.46 eV.", "At a charge of −2, it has 1 V at 1.78 Å and 3 Ag at 2.04 to 2.07 Å, where O had 1 V at 1.68 Å, and lies 0.4 Å off the site, and 2 Ag atoms have moved 0.8 Å towards the defect's site. At a charge of −1, with one unpaired electron and 49% of the atoms' spin on one V, it has 1 V at 1.85 Å and 3 Ag at 2.03 to 2.07 Å, where O had 1 V at 1.68 Å, and lies 0.4 Å off the site, and 2 Ag atoms have moved 0.8 Å towards the defect's site. At a charge of +1, with one unpaired electron and 74% of the atoms' spin on one C, one V, one Ag and one O, it has 1 O at 1.37 Å, where O had 1 V at 1.68 Å (of which 1 V is now 1.92 Å away), and lies 1.1 Å off the site, and one Ag atom has moved 0.7 Å off its site. At a charge of +2, it has 1 O at 1.29 Å, where O had 1 V at 1.68 Å (of which 1 V is now 2.03 Å away), and lies 0.9 Å off the site, and one Ag atom has moved 0.8 Å off its site.", "At a charge of +2, HSE06 leaves a force of 1.4 eV/Å, net of any in the perfect cell, on an atom, so that state might gain up to some tenths of an eV by relaxing.", "It didn't settle on every site, so a lower one may have been missed. Not every starting structure settled in the search for a distortion that traps a hole at a charge of −2, so a lower state at a charge of −1 may have been missed.", "The remaining notes are on the crystal's structure and ground state.", "The crystal's relaxation moved far from the starting structure.", "Its volume ends 9% smaller and its cell's a ends 8% shorter than in the measured structure from which it began. The calculation leaves out thermal and zero-point expansion."], "on_the_method": {"known_error": "Only two deep acceptors' levels were checked, which were 0.06 and 0.13 eV deeper than measured."}}, "run_times": {"this_property": ["Our DFT code, r²SCAN single point (32 atoms, 24 k-points): 12 s on 4 vCPUs (AMD EPYC).", "Our DFT code, r²SCAN single point (32 atoms, 108 k-points): 17 s on 16 vCPUs (AMD EPYC).", "Our DFT code, r²SCAN single point with band energies, 3 runs (32 atoms, 24 k-points): from 10 s (bands at 25 k-points) to 14 s (bands at 36 k-points) on 16 vCPUs (AMD EPYC), summing to 38 s.", "Our DFT code, HSE06 single point with band energies (32 atoms, 24 k-points, bands at 3 k-points): 2.7 min on 16 vCPUs (AMD EPYC).", "Our DFT code, r²SCAN single point with band energies (32 atoms, 64 k-points, bands at 4 k-points): 9 s on 16 vCPUs (AMD EPYC).", "Our DFT code, r²SCAN DFPT Γ-point phonons, permittivity and Born charges with their ground state (32 atoms, 40 k-points, further k-points of its own for the field's response): 76 s on 16 vCPUs (AMD EPYC).", "pydefect, finite-size charge corrections, 21 runs: 2 to 3 s each on 4 vCPUs (AMD EPYC), summing to 60 s.", "Its runs, timed or not, include those on the perfect crystal, and the semilocal search for the defect's structures."]}}